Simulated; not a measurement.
{"material": "amorphous SiO₂/largely crystalline HfO₂ with an oxide layer of Sm, at 10.9×10¹⁴ cations/cm²", "family": "thinner and thicker dipole layers between amorphous silica and largely crystalline hafnia", "design": {"dopant": "Sm", "codopant": null, "share": 50, "cations": 12}, "added_cations_1e14_per_cm2": {"Sm": 10.88}, "method": "Learned potentials made this structure. NEP89 quenched the two films, and PET-MAD relaxed them, and then, with every mass set to 25 u, melted the middle of the stack at 5000 K, held it at 3200 K for 4.5 ps, cooled it to 1400 K in 9 ps and then to 100 K, and relaxed it. r²SCAN in our DFT code at 500 eV (PAW, Γ point, dipole correction) then relaxed it for up to 12 steps, towards 0.12 eV/Å. Atoms tagged 0 stayed where the potentials put them, and those tagged 2 moved as one body. The undoped stacks' and crystalline oxides' values were calculated beforehand in our DFT code, with the same PAW files. A threshold shift is the vacuum step of a blank, which is the same stack with a layer of HfO₂, less this stack's. The learned potential is poor for open 4f shells, so it melted Y in place of Sm, and only the DFT relaxation tells the two apart. There Sm is trivalent, with its 4f electrons held in the core, so their levels are left out of the gap. The blank's layer has as many cations as this one. What HSE06 adds to the blank is taken from a blank with eight. No cell was tested for whether bonds still join the silica to the hafnia.", "check_against_measurements": "At this dose the method failed its check. With La, Al and Y, mean shifts from the blank were 0.37 V off, where predicting no shift gives 0.29, though the three came out in the measured order. From the stack with no layer, which wasn't the check's zero, they were 0.20 V off. The measured values were interpolated or scaled from other doses, and the other elements and quantities are unchecked at this one. No measured shift was compared for Sm.", "limits": "There is no silicon channel, gate metal or fixed charge, and the layer was put at the interface by hand. The potentials have no explicit long-range electrostatics. PET-MAD's energies favour large dipoles more than r²SCAN's do, so it probably exaggerates differences between layers. The slab's free faces can set its gap. The melt's height is fixed by an assumed volume for each oxide, which the added thickness mostly repeats.", "note": "This is one small glass. Its step scatters from glass to glass by 0.6 to 1.2 V, depending on the layer, so only the mean of many is a prediction. A state's shares are as our DFT code divides it among the atoms, and another division would give other shares.", "caution": "Some of these results are doubtful; see the notes after them.", "zero_of_the_shifts": "The blank only adds HfO₂ to HfO₂, which should shift nothing, yet its vacuum step lies 0.41 ± 0.05 V from that of the stack with no layer, for an unknown cause. So the zero of these shifts is unsure by about that much, and those from the blank were mostly more negative than the measured ones.", "threshold_shift_of_all_cells_V": {"mean": -0.687, "standard_error": 0.083, "cells": 125, "mean_from_the_stack_with_no_layer": -0.275}, "r2SCAN": {"vacuum_step_hafnia_less_silica_eV": -1.345, "slab_gap_eV": 4.024, "highest_filled_state_shares": {"O": 0.93, "Si": 0.0, "Hf": 0.01, "Sm": 0.05}, "lowest_empty_state_shares": {"O": 0.39, "Si": 0.0, "Hf": 0.61, "Sm": 0.0}, "threshold_shift_V": -0.933, "largest_force_left_eV_per_angstrom": 0.039, "dopants": {"Sm": {"effective_coordination_number": 5.25, "oxygen_bond_angstrom": 2.329, "share_of_its_oxygens_on_Si": 0.55, "share_of_its_oxygens_on_Hf": 0.4}}, "Si_O_Si_bridges": 38, "oxygens_on_one_Si": 20, "O_O_bonds": 0}, "structure_from_the_learned_potentials": {"cell_angstrom": [10.5, 10.5, 31.0], "elements": "O O O Si O O Si O O Si Si Si O O Si Si O Si O Si O Si Si Si O O Si O Si O O O Si Si O O Si O O Si O O Si O O O O O O O O O O Si O Si Si O O Si O O O O O O O O Si O O O O Hf Hf O O O O O O O O Hf Hf O O Hf O O O Hf O O O O Hf Hf O O O O Hf O Hf O O O Hf O Hf Hf O O O O O Hf Hf Hf O O O Hf Hf O O Hf O Hf O O O Hf O Hf O O O O Hf O Hf O O O Sm Sm O O Sm Sm O O O O O Sm Sm Sm O Sm O O O Sm O O O O Sm O Sm Sm", "tags": "011011110011110001000010000011011101011110111101000011001110011110001010212112212221211212111111112222111222212212111221122122111222221121122211111111111111111111111111111111", "positions_angstrom": [[9.99, 1.163, 5.484], [1.736, 10.166, 9.567], [4.775, 0.953, 15.696], [6.334, 0.602, 7.273], [10.306, 8.381, 9.477], [0.547, 2.946, 14.674], [6.203, 3.928, 14.779], [7.413, 9.51, 15.21], [8.33, 4.993, 7.976], [7.31, 4.896, 9.24], [1.181, 2.841, 8.896], [5.675, 9.562, 9.398], [2.446, 1.965, 9.418], [9.528, 4.891, 11.927], [10.016, 8.405, 7.864], [2.273, 7.023, 7.093], [2.165, 5.665, 6.195], [0.984, 9.025, 10.388], [5.89, 4.426, 8.56], [10.462, 2.546, 6.273], [2.137, 4.033, 8.265], [7.879, 7.685, 6.05], [1.837, 3.949, 14.211], [8.198, 4.75, 6.359], [9.816, 9.944, 7.363], [5.176, 10.099, 6.721], [4.969, 8.501, 6.943], [7.59, 0.715, 6.255], [8.993, 9.352, 15.582], [7.013, 5.988, 10.349], [8.616, 7.689, 7.488], [5.67, 4.33, 16.269], [0.344, 5.847, 12.175], [9.735, 8.845, 12.722], [2.608, 6.528, 8.618], [8.072, 3.642, 10.148], [9.007, 10.452, 6.038], [2.526, 3.017, 13.099], [3.916, 6.059, 10.996], [9.416, 3.459, 11.038], [5.863, 10.49, 12.83], [3.49, 7.952, 6.499], [6.576, 9.159, 12.33], [0.293, 9.696, 11.763], [0.269, 3.26, 10.165], [5.241, 3.519, 13.556], [8.546, 9.016, 5.286], [2.172, 8.033, 10.81], [6.987, 0.029, 8.638], [0.841, 7.789, 7.143], [8.214, 6.169, 5.516], [1.482, 3.083, 5.912], [6.216, 8.922, 10.746], [3.205, 0.763, 16.15], [6.249, 7.796, 6.205], [5.566, 3.624, 7.161], [2.593, 6.539, 10.263], [1.017, 5.24, 13.527], [2.88, 0.749, 11.742], [2.477, 4.132, 6.68], [10.492, 2.224, 7.855], [7.36, 2.8, 15.114], [7.04, 5.244, 14.146], [4.43, 0.109, 9.655], [2.515, 4.422, 15.58], [5.664, 2.043, 7.473], [4.088, 3.887, 6.532], [4.992, 8.235, 8.532], [2.949, 0.608, 10.129], [6.736, 4.058, 6.112], [1.271, 5.741, 10.873], [9.41, 3.754, 5.929], [3.618, 0.466, 23.7], [9.038, 0.453, 21.558], [2.205, 5.723, 24.185], [2.537, 5.722, 21.886], [2.652, 3.76, 19.871], [8.826, 2.224, 25.664], [8.828, 9.22, 25.665], [0.104, 7.11, 20.564], [1.09, 0.473, 23.899], [6.341, 3.974, 23.9], [0.768, 9.224, 25.711], [6.585, 5.776, 20.123], [10.122, 0.472, 25.292], [0.273, 4.296, 20.735], [9.002, 7.83, 16.179], [2.206, 9.223, 24.185], [5.126, 5.697, 21.737], [8.827, 5.724, 25.667], [2.364, 0.436, 20.08], [9.047, 3.844, 21.586], [4.977, 9.212, 21.661], [9.376, 0.046, 16.599], [7.891, 3.812, 19.926], [2.476, 2.25, 22.048], [3.944, 7.447, 21.569], [6.433, 2.157, 20.195], [8.87, 7.467, 23.707], [3.576, 9.221, 25.658], [8.87, 0.468, 23.708], [0.768, 2.224, 25.712], [1.134, 9.15, 20.485], [5.155, 0.544, 19.993], [1.644, 5.737, 19.832], [6.342, 0.475, 23.899], [3.617, 3.97, 23.701], [1.089, 3.973, 23.897], [4.87, 7.473, 25.286], [7.978, 5.738, 21.852], [7.458, 9.224, 24.192], [2.204, 2.224, 24.184], [7.67, 9.246, 22.051], [6.016, 2.223, 25.713], [5.301, 7.391, 19.854], [7.696, 0.454, 20.034], [7.674, 2.205, 22.002], [4.869, 0.472, 25.285], [10.122, 3.972, 25.291], [1.114, 2.289, 20.416], [4.987, 2.321, 21.687], [1.091, 7.472, 23.898], [6.343, 7.474, 23.901], [3.91, 4.017, 21.521], [4.87, 3.973, 25.286], [6.016, 5.723, 25.714], [5.986, 9.334, 18.112], [6.365, 9.322, 20.116], [2.493, 9.207, 22.091], [7.456, 2.224, 24.191], [3.575, 2.221, 25.655], [3.577, 5.724, 25.656], [0.77, 5.722, 25.711], [10.122, 7.472, 25.291], [10.179, 2.143, 21.858], [9.01, 7.64, 21.659], [3.619, 7.469, 23.7], [5.328, 4.111, 19.693], [0.493, 8.811, 18.554], [8.867, 3.971, 23.708], [7.457, 5.724, 24.193], [6.016, 9.225, 25.713], [3.801, 0.498, 21.525], [4.925, 7.376, 16.174], [2.636, 7.683, 20.004], [8.229, 9.144, 12.32], [9.066, 3.837, 14.168], [0.728, 0.337, 17.824], [10.455, 0.418, 20.05], [9.978, 9.464, 14.218], [3.985, 7.983, 17.886], [9.433, 7.217, 18.274], [6.512, 2.154, 18.117], [7.93, 7.762, 19.968], [3.086, 5.789, 18.27], [2.695, 2.055, 17.04], [2.496, 0.71, 14.646], [6.592, 0.417, 16.791], [0.773, 3.925, 16.964], [6.725, 7.312, 15.304], [0.404, 2.447, 18.49], [1.073, 1.298, 13.061], [10.213, 9.264, 21.934], [7.386, 5.905, 18.247], [6.164, 7.753, 13.088], [7.654, 3.911, 17.508], [2.813, 9.945, 17.027], [9.526, 2.405, 12.282], [9.322, 4.404, 16.229], [0.353, 5.615, 18.288], [4.011, 3.95, 17.714], [10.217, 7.305, 12.556], [4.385, 1.435, 13.417], [5.74, 5.852, 12.027]]}, "structure_after_r2SCAN": {"cell_angstrom": [10.5, 10.5, 31.0], "elements": "O O O Si O O Si O O Si Si Si O O Si Si O Si O Si O Si Si Si O O Si O Si O O O Si Si O O Si O O Si O O Si O O O O O O O O O O Si O Si Si O O Si O O O O O O O O Si O O O O Hf Hf O O O O O O O O Hf Hf O O Hf O O O Hf O O O O Hf Hf O O O O Hf O Hf O O O Hf O Hf Hf O O O O O Hf Hf Hf O O O Hf Hf O O Hf O Hf O O O Hf O Hf O O O O Hf O Hf O O O Sm Sm O O Sm Sm O O O O O Sm Sm Sm O Sm O O O Sm O O O O Sm O Sm Sm", "tags": "011011110011110001000010000011011101011110111101000011001110011110001010212112212221211212111111112222111222212212111221122122111222221121122211111111111111111111111111111111", "positions_angstrom": [[9.99, 1.163, 5.484], [1.81, 10.044, 9.399], [4.747, 1.322, 15.524], [6.334, 0.602, 7.273], [10.309, 8.336, 9.461], [0.626, 3.064, 14.548], [6.245, 4.131, 14.609], [7.317, 9.676, 14.978], [8.33, 4.993, 7.976], [7.31, 4.896, 9.24], [1.187, 2.832, 8.868], [5.685, 9.557, 9.373], [2.428, 1.897, 9.292], [9.483, 4.917, 11.763], [10.016, 8.405, 7.864], [2.273, 7.023, 7.093], [2.165, 5.665, 6.195], [1.024, 8.995, 10.305], [5.89, 4.426, 8.56], [10.462, 2.546, 6.273], [2.137, 4.033, 8.265], [7.879, 7.685, 6.05], [1.873, 4.03, 13.956], [8.198, 4.75, 6.359], [9.816, 9.944, 7.363], [5.176, 10.099, 6.721], [4.969, 8.501, 6.943], [7.59, 0.715, 6.255], [8.896, 9.57, 15.311], [7.079, 6.039, 10.292], [8.616, 7.689, 7.488], [5.739, 4.741, 16.023], [0.263, 5.912, 12.024], [9.704, 8.916, 12.555], [2.608, 6.528, 8.618], [8.028, 3.601, 10.082], [9.007, 10.452, 6.038], [2.476, 3.126, 12.778], [3.815, 5.952, 10.975], [9.385, 3.447, 10.942], [5.918, 10.635, 12.661], [3.49, 7.952, 6.499], [6.558, 9.234, 12.281], [0.284, 9.731, 11.6], [0.286, 3.213, 10.155], [5.285, 3.749, 13.373], [8.546, 9.016, 5.286], [2.173, 8.012, 10.836], [6.987, 0.029, 8.638], [0.841, 7.789, 7.143], [8.214, 6.169, 5.516], [1.482, 3.083, 5.912], [6.145, 8.88, 10.728], [3.193, 1.061, 15.96], [6.249, 7.796, 6.205], [5.566, 3.624, 7.161], [2.546, 6.519, 10.239], [0.962, 5.315, 13.364], [2.837, 0.698, 11.595], [2.477, 4.132, 6.68], [10.492, 2.224, 7.855], [7.312, 2.952, 15.055], [7.138, 5.381, 13.961], [4.459, 0.131, 9.57], [2.705, 4.542, 15.218], [5.664, 2.043, 7.473], [4.088, 3.887, 6.532], [4.992, 8.235, 8.532], [2.952, 0.551, 9.994], [6.736, 4.058, 6.112], [1.153, 5.776, 10.71], [9.41, 3.754, 5.929], [3.471, 0.823, 23.462], [8.87, 0.808, 21.296], [2.059, 6.08, 23.947], [2.388, 6.061, 21.682], [2.486, 4.093, 19.711], [8.68, 2.581, 25.427], [8.682, 9.577, 25.428], [-0.052, 7.498, 20.369], [0.944, 0.83, 23.662], [6.195, 4.331, 23.662], [0.622, 9.581, 25.474], [6.421, 6.138, 19.925], [9.975, 0.829, 25.054], [0.123, 4.648, 20.598], [9.009, 8.072, 15.912], [2.06, 9.579, 23.947], [4.988, 6.069, 21.547], [8.68, 6.081, 25.429], [2.21, 0.8, 19.837], [8.888, 4.192, 21.388], [4.813, 9.559, 21.415], [9.226, 0.301, 16.323], [7.726, 4.198, 19.738], [2.316, 2.579, 21.826], [3.789, 7.785, 21.347], [6.244, 2.514, 19.982], [8.723, 7.824, 23.47], [3.43, 9.577, 25.42], [8.723, 0.825, 23.471], [0.621, 2.58, 25.475], [0.988, 9.507, 20.262], [4.99, 0.888, 19.749], [1.446, 6.041, 19.656], [6.196, 0.832, 23.662], [3.47, 4.327, 23.464], [0.942, 4.33, 23.659], [4.723, 7.83, 25.049], [7.826, 6.096, 21.641], [7.311, 9.581, 23.955], [2.058, 2.581, 23.947], [7.511, 9.623, 21.8], [5.869, 2.58, 25.475], [5.124, 7.726, 19.636], [7.535, 0.817, 19.735], [7.514, 2.548, 21.758], [4.723, 0.829, 25.047], [9.975, 4.329, 25.053], [0.959, 2.641, 20.201], [4.822, 2.651, 21.473], [0.945, 7.829, 23.661], [6.196, 7.831, 23.664], [3.761, 4.367, 21.31], [4.723, 4.329, 25.048], [5.87, 6.079, 25.476], [5.925, 9.606, 17.871], [6.2, 9.665, 19.875], [2.34, 9.56, 21.842], [7.31, 2.581, 23.954], [3.428, 2.578, 25.418], [3.43, 6.081, 25.419], [0.623, 6.078, 25.474], [9.975, 7.829, 25.053], [10.01, 2.479, 21.614], [8.848, 8.006, 21.445], [3.472, 7.825, 23.462], [5.151, 4.482, 19.562], [0.494, 9.149, 18.306], [8.72, 4.328, 23.471], [7.31, 6.08, 23.956], [5.87, 9.582, 25.475], [3.64, 0.846, 21.29], [4.647, 7.498, 15.973], [2.47, 7.949, 19.794], [8.202, 9.188, 12.155], [9.093, 3.956, 13.988], [0.67, 0.732, 17.53], [10.29, 0.757, 19.787], [9.943, 9.676, 13.996], [3.738, 8.3, 17.664], [9.293, 7.634, 18.081], [6.241, 2.618, 17.916], [7.73, 8.08, 19.78], [2.681, 5.935, 17.928], [2.627, 2.319, 16.86], [2.489, 0.898, 14.488], [6.656, 0.773, 16.588], [0.903, 4.413, 16.768], [6.614, 7.368, 15.352], [0.253, 2.865, 18.27], [0.986, 1.314, 12.869], [10.047, 9.64, 21.689], [7.152, 6.274, 17.977], [6.108, 7.894, 13.1], [7.776, 4.245, 17.389], [2.801, 10.26, 16.84], [9.441, 2.401, 12.176], [9.387, 4.787, 15.978], [0.029, 5.884, 18.231], [4.046, 4.172, 17.416], [10.151, 7.361, 12.452], [4.388, 1.621, 13.171], [5.725, 5.948, 11.987]]}, "notes_on_the_results": {"known_limit": "Where our DFT code holds a lanthanide's 4f shell in the core, it uses pslibrary's PAW files with an added f projector. That projector was set by agreement with VASP, so a repeat in VASP isn't wholly independent. "}, "run_times": ["melt and quench of 2 cells with the learned potential PET-MAD, 64 runs (174 atoms): 2,109 to 6,602 s each on 4 vCPUs (AMD EPYC, Intel Xeon).", "r²SCAN relaxation in our DFT code, 126 runs (174 atoms): 210 to 1,578 s each on 16 vCPUs (AMD EPYC, Intel Xeon).", "HSE06 single point in our DFT code, 4 runs (174 atoms): 785 to 1,140 s each on 16 vCPUs (AMD EPYC, Intel Xeon)."]}